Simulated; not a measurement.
{"formula": "Na2MgSi5O12", "space_group": "P2/c", "property": "infrared spectrum", "method": {"name": "r²SCAN, from the harmonic vibrations at Γ and the Born charges", "program": "dft", "known_error": "In our tests of r²SCAN on 200 measured infrared and Raman lines of 41 crystals, half of the frequencies were within 1.6% and nine in ten within 7%, soft ones worst, but no intensity was compared with a measurement."}, "notes": ["By symmetry, the optical modes are 28Ag + 32Bg, seen in Raman spectra alone; and 27Au + 30Bu, seen in infrared spectra alone.", "Only a few kinds of bond are examined in naming a mode's motion, so it may also stretch others.", "The lines are at their harmonic, transverse frequencies. Stability away from Γ wasn't calculated. Intensities are areas, averaged over directions and for a mole of the formula as it's written. A relative one has the largest as 100, and is null where symmetry forbids the line. Brackets give the direction of the field that is absorbed. Only the main shares of the kinetic energy are given.", "The remaining notes are on the crystal's structure and ground state.", "The gap in r²SCAN is typically 20 to 30% too narrow, by our tests."], "caution": "Some of these results are doubtful; see the notes after them.", "values": {"infrared_active_lines": 57, "strongest_line_cm-1": 993, "its_intensity_km_per_mol": 2025, "total_intensity_km_per_mol": 14922, "highest_polar_longitudinal_frequency_cm-1": 1193, "lines": [{"frequency_cm-1": 80, "symmetry": "Bg", "relative_intensity": null, "raman_active": true, "kinetic_energy": "O 46%, Na 33%, Si 17%"}, {"frequency_cm-1": 119, "symmetry": "Bg", "relative_intensity": null, "raman_active": true, "kinetic_energy": "Na 72%"}, {"frequency_cm-1": 122, "symmetry": "Bu (⊥ b)", "relative_intensity": 3, "raman_active": false, "kinetic_energy": "Na 87%"}, {"frequency_cm-1": 125, "symmetry": "Bu (⊥ b)", "relative_intensity": 0, "raman_active": false, "kinetic_energy": "O 71%, Si 27%"}, {"frequency_cm-1": 140, "symmetry": "Au (∥ b)", "relative_intensity": 0, "raman_active": false, "kinetic_energy": "O 58%, Si 34%"}, {"frequency_cm-1": 146, "symmetry": "Ag", "relative_intensity": null, "raman_active": true, "kinetic_energy": "O 73%, Si 19%"}, {"frequency_cm-1": 154, "symmetry": "Bg", "relative_intensity": null, "raman_active": true, "kinetic_energy": "O 52%, Na 29%, Si 18%"}, {"frequency_cm-1": 157, "symmetry": "Bu (⊥ b)", "relative_intensity": 0, "raman_active": false, "kinetic_energy": "O 53%, Na 39%"}, {"frequency_cm-1": 161, "symmetry": "Bg", "relative_intensity": null, "raman_active": true, "kinetic_energy": "O 45%, Na 28%, Si 22%"}, {"frequency_cm-1": 168, "symmetry": "Ag", "relative_intensity": null, "raman_active": true, "kinetic_energy": "O 43%, Si 28%, Na 20%"}, {"frequency_cm-1": 175, "symmetry": "Bu (⊥ b)", "relative_intensity": 2, "raman_active": false, "kinetic_energy": "Na 49%, O 40%"}, {"frequency_cm-1": 179, "symmetry": "Bg", "relative_intensity": null, "raman_active": true, "kinetic_energy": "O 43%, Si 30%, Na 25%"}, {"frequency_cm-1": 200, "symmetry": "Au (∥ b)", "relative_intensity": 0, "raman_active": false, "kinetic_energy": "O 84%"}, {"frequency_cm-1": 204, "symmetry": "Bg", "relative_intensity": null, "raman_active": true, "kinetic_energy": "O 48%, Na 27%, Mg 16%"}, {"frequency_cm-1": 205, "symmetry": "Ag", "relative_intensity": null, "raman_active": true, "kinetic_energy": "Na 56%, O 24%, Si 20%"}, {"frequency_cm-1": 209, "symmetry": "Bu (⊥ b)", "relative_intensity": 2, "raman_active": false, "kinetic_energy": "Na 79%"}, {"frequency_cm-1": 211, "symmetry": "Ag", "relative_intensity": null, "raman_active": true, "kinetic_energy": "O 58%, Si 28%"}, {"frequency_cm-1": 216, "symmetry": "Bg", "relative_intensity": null, "raman_active": true, "kinetic_energy": "Na 64%, O 25%"}, {"frequency_cm-1": 231, "symmetry": "Bg", "relative_intensity": null, "raman_active": true, "kinetic_energy": "O 70%"}, {"frequency_cm-1": 232, "symmetry": "Bu (⊥ b)", "relative_intensity": 2, "raman_active": false, "kinetic_energy": "O 52%, Mg 20%, Si 19%"}, {"frequency_cm-1": 232, "symmetry": "Au (∥ b)", "relative_intensity": 10, "raman_active": false, "kinetic_energy": "Na 54%, O 36%"}, {"frequency_cm-1": 235, "symmetry": "Ag", "relative_intensity": null, "raman_active": true, "kinetic_energy": "Na 53%, O 32%"}, {"frequency_cm-1": 240, "symmetry": "Au (∥ b)", "relative_intensity": 0, "raman_active": false, "kinetic_energy": "O 40%, Na 32%"}, {"frequency_cm-1": 245, "symmetry": "Bg", "relative_intensity": null, "raman_active": true, "kinetic_energy": "O 40%, Si 20%, Mg 20%"}, {"frequency_cm-1": 250, "symmetry": "Au (∥ b)", "relative_intensity": 2, "raman_active": false, "kinetic_energy": "Na 71%, O 18%"}, {"frequency_cm-1": 254, "symmetry": "Bg", "relative_intensity": null, "raman_active": true, "kinetic_energy": "O 50%, Na 27%, Si 16%"}, {"frequency_cm-1": 254, "symmetry": "Bu (⊥ b)", "relative_intensity": 3, "raman_active": false, "kinetic_energy": "O 56%, Na 35%"}, {"frequency_cm-1": 268, "symmetry": "Ag", "relative_intensity": null, "raman_active": true, "kinetic_energy": "Mg 42%, O 31%, Si 21%"}, {"frequency_cm-1": 278, "symmetry": "Bu (⊥ b)", "relative_intensity": 1, "raman_active": false, "kinetic_energy": "O 61%, Na 24%"}, {"frequency_cm-1": 280, "symmetry": "Au (∥ b)", "relative_intensity": 0, "raman_active": false, "kinetic_energy": "O 68%, Si 25%"}, {"frequency_cm-1": 293, "symmetry": "Ag", "relative_intensity": null, "raman_active": true, "kinetic_energy": "O 71%, Si 21%"}, {"frequency_cm-1": 300, "symmetry": "Bg", "relative_intensity": null, "raman_active": true, "kinetic_energy": "O 69%, Na 16%"}, {"frequency_cm-1": 301, "symmetry": "Bu (⊥ b)", "relative_intensity": 3, "raman_active": false, "kinetic_energy": "O 60%, Na 15%"}, {"frequency_cm-1": 306, "symmetry": "Au (∥ b)", "relative_intensity": 0, "raman_active": false, "kinetic_energy": "O 77%"}, {"frequency_cm-1": 307, "symmetry": "Ag", "relative_intensity": null, "raman_active": true, "kinetic_energy": "O 40%, Na 33%"}, {"frequency_cm-1": 307, "symmetry": "Bg", "relative_intensity": null, "raman_active": true, "kinetic_energy": "O 54%, Na 27%"}, {"frequency_cm-1": 314, "symmetry": "Bu (⊥ b)", "relative_intensity": 6, "raman_active": false, "kinetic_energy": "O 50%, Na 30%"}, {"frequency_cm-1": 326, "symmetry": "Ag", "relative_intensity": null, "raman_active": true, "kinetic_energy": "O 75%, Si 23%"}, {"frequency_cm-1": 327, "symmetry": "Au (∥ b)", "relative_intensity": 5, "raman_active": false, "kinetic_energy": "O 41%, Mg 38%, Si 20%"}, {"frequency_cm-1": 331, "symmetry": "Bu (⊥ b)", "relative_intensity": 18, "raman_active": false, "kinetic_energy": "O 41%, Mg 38%, Si 20%"}, {"frequency_cm-1": 339, "symmetry": "Ag", "relative_intensity": null, "raman_active": true, "kinetic_energy": "O 72%, Si 21%"}, {"frequency_cm-1": 344, "symmetry": "Bg", "relative_intensity": null, "raman_active": true, "kinetic_energy": "O 59%, Si 22%"}, {"frequency_cm-1": 345, "symmetry": "Au (∥ b)", "relative_intensity": 0, "raman_active": false, "kinetic_energy": "O 77%"}, {"frequency_cm-1": 356, "symmetry": "Bg", "relative_intensity": null, "raman_active": true, "kinetic_energy": "O 58%, Mg 21%"}, {"frequency_cm-1": 357, "symmetry": "Au (∥ b)", "relative_intensity": 1, "raman_active": false, "kinetic_energy": "O 90%"}, {"frequency_cm-1": 357, "symmetry": "Bu (⊥ b)", "relative_intensity": 1, "raman_active": false, "kinetic_energy": "O 78%, Si 20%"}, {"frequency_cm-1": 365, "symmetry": "Ag", "relative_intensity": null, "raman_active": true, "kinetic_energy": "O 81%"}, {"frequency_cm-1": 372, "symmetry": "Bg", "relative_intensity": null, "raman_active": true, "kinetic_energy": "O 62%, Mg 28%"}, {"frequency_cm-1": 374, "symmetry": "Bu (⊥ b)", "relative_intensity": 1, "raman_active": false, "kinetic_energy": "O 47%, Mg 27%, Si 25%"}, {"frequency_cm-1": 381, "symmetry": "Bu (⊥ b)", "relative_intensity": 13, "raman_active": false, "kinetic_energy": "O 59%, Si 30%"}, {"frequency_cm-1": 386, "symmetry": "Bg", "relative_intensity": null, "raman_active": true, "kinetic_energy": "O 71%, Si 24%"}, {"frequency_cm-1": 390, "symmetry": "Ag", "relative_intensity": null, "raman_active": true, "kinetic_energy": "O 92%"}, {"frequency_cm-1": 396, "symmetry": "Au (∥ b)", "relative_intensity": 3, "raman_active": false, "kinetic_energy": "O 74%, Si 20%"}, {"frequency_cm-1": 398, "symmetry": "Ag", "relative_intensity": null, "raman_active": true, "kinetic_energy": "O 84%, Si 16%"}, {"frequency_cm-1": 404, "symmetry": "Bg", "relative_intensity": null, "raman_active": true, "kinetic_energy": "O 59%, Mg 21%, Si 17%"}, {"frequency_cm-1": 410, "symmetry": "Bu (⊥ b)", "relative_intensity": 5, "raman_active": false, "kinetic_energy": "O 84%"}, {"frequency_cm-1": 417, "symmetry": "Au (∥ b)", "relative_intensity": 0, "raman_active": false, "kinetic_energy": "O 60%, Si 39%"}, {"frequency_cm-1": 435, "symmetry": "Bu (⊥ b)", "relative_intensity": 49, "raman_active": false, "kinetic_energy": "O 54%, Si 29%, Mg 17%"}, {"frequency_cm-1": 435, "symmetry": "Ag", "relative_intensity": null, "raman_active": true, "kinetic_energy": "O 89%"}, {"frequency_cm-1": 442, "symmetry": "Au (∥ b)", "relative_intensity": 5, "raman_active": false, "kinetic_energy": "O 76%, Si 21%"}, {"frequency_cm-1": 444, "symmetry": "Bg", "relative_intensity": null, "raman_active": true, "kinetic_energy": "O 55%, Si 39%"}, {"frequency_cm-1": 449, "symmetry": "Au (∥ b)", "relative_intensity": 0, "raman_active": false, "kinetic_energy": "O 78%, Si 19%"}, {"frequency_cm-1": 454, "symmetry": "Ag", "relative_intensity": null, "raman_active": true, "kinetic_energy": "O 63%, Si 37%"}, {"frequency_cm-1": 454, "symmetry": "Bu (⊥ b)", "relative_intensity": 15, "raman_active": false, "kinetic_energy": "O 51%, Si 37%"}, {"frequency_cm-1": 463, "symmetry": "Ag", "relative_intensity": null, "raman_active": true, "kinetic_energy": "O 67%, Si 32%"}, {"frequency_cm-1": 466, "symmetry": "Bg", "relative_intensity": null, "raman_active": true, "kinetic_energy": "O 51%, Si 37%"}, {"frequency_cm-1": 486, "symmetry": "Bu (⊥ b)", "relative_intensity": 10, "raman_active": false, "kinetic_energy": "O 70%, Si 29%"}, {"frequency_cm-1": 495, "symmetry": "Au (∥ b)", "relative_intensity": 1, "raman_active": false, "kinetic_energy": "O 59%, Si 34%"}, {"frequency_cm-1": 495, "symmetry": "Bu (⊥ b)", "relative_intensity": 16, "raman_active": false, "kinetic_energy": "O 80%, Si 16%"}, {"frequency_cm-1": 504, "symmetry": "Au (∥ b)", "relative_intensity": 37, "raman_active": false, "kinetic_energy": "O 74%, Si 25%"}, {"frequency_cm-1": 508, "symmetry": "Bg", "relative_intensity": null, "raman_active": true, "kinetic_energy": "O 55%, Si 41%"}, {"frequency_cm-1": 525, "symmetry": "Ag", "relative_intensity": null, "raman_active": true, "kinetic_energy": "O 79%, Si 19%"}, {"frequency_cm-1": 531, "symmetry": "Au (∥ b)", "relative_intensity": 11, "raman_active": false, "kinetic_energy": "O 81%, Si 18%"}, {"frequency_cm-1": 533, "symmetry": "Bg", "relative_intensity": null, "raman_active": true, "kinetic_energy": "O 78%, Si 20%"}, {"frequency_cm-1": 561, "symmetry": "Ag", "relative_intensity": null, "raman_active": true, "kinetic_energy": "O 69%, Si 25%"}, {"frequency_cm-1": 564, "symmetry": "Bu (⊥ b)", "relative_intensity": 31, "raman_active": false, "kinetic_energy": "O 54%, Si 42%", "motion": "stretches Si–O"}, {"frequency_cm-1": 571, "symmetry": "Bg", "relative_intensity": null, "raman_active": true, "kinetic_energy": "O 78%, Si 21%"}, {"frequency_cm-1": 582, "symmetry": "Bu (⊥ b)", "relative_intensity": 3, "raman_active": false, "kinetic_energy": "O 84%"}, {"frequency_cm-1": 584, "symmetry": "Bg", "relative_intensity": null, "raman_active": true, "kinetic_energy": "O 49%, Si 47%", "motion": "stretches Si–O"}, {"frequency_cm-1": 588, "symmetry": "Au (∥ b)", "relative_intensity": 0, "raman_active": false, "kinetic_energy": "O 76%, Si 24%"}, {"frequency_cm-1": 591, "symmetry": "Ag", "relative_intensity": null, "raman_active": true, "kinetic_energy": "O 89%"}, {"frequency_cm-1": 592, "symmetry": "Bg", "relative_intensity": null, "raman_active": true, "kinetic_energy": "O 74%, Si 26%"}, {"frequency_cm-1": 593, "symmetry": "Au (∥ b)", "relative_intensity": 30, "raman_active": false, "kinetic_energy": "O 64%, Si 36%", "motion": "stretches Si–O"}, {"frequency_cm-1": 600, "symmetry": "Bu (⊥ b)", "relative_intensity": 47, "raman_active": false, "kinetic_energy": "Si 62%, O 35%", "motion": "stretches Si–O"}, {"frequency_cm-1": 648, "symmetry": "Ag", "relative_intensity": null, "raman_active": true, "kinetic_energy": "O 51%, Si 48%", "motion": "stretches Si–O"}, {"frequency_cm-1": 667, "symmetry": "Bu (⊥ b)", "relative_intensity": 0, "raman_active": false, "kinetic_energy": "O 50%, Si 48%", "motion": "stretches Si–O"}, {"frequency_cm-1": 694, "symmetry": "Ag", "relative_intensity": null, "raman_active": true, "kinetic_energy": "O 58%, Si 42%"}, {"frequency_cm-1": 700, "symmetry": "Au (∥ b)", "relative_intensity": 3, "raman_active": false, "kinetic_energy": "O 52%, Si 48%"}, {"frequency_cm-1": 721, "symmetry": "Bg", "relative_intensity": null, "raman_active": true, "kinetic_energy": "Si 69%, O 28%", "motion": "stretches Si–O"}, {"frequency_cm-1": 758, "symmetry": "Au (∥ b)", "relative_intensity": 4, "raman_active": false, "kinetic_energy": "Si 71%, O 29%", "motion": "stretches Si–O"}, {"frequency_cm-1": 763, "symmetry": "Bu (⊥ b)", "relative_intensity": 4, "raman_active": false, "kinetic_energy": "Si 79%, O 20%", "motion": "stretches Si–O"}, {"frequency_cm-1": 767, "symmetry": "Ag", "relative_intensity": null, "raman_active": true, "kinetic_energy": "Si 76%, O 24%", "motion": "stretches Si–O"}, {"frequency_cm-1": 774, "symmetry": "Bg", "relative_intensity": null, "raman_active": true, "kinetic_energy": "Si 78%, O 22%", "motion": "stretches Si–O"}, {"frequency_cm-1": 858, "symmetry": "Au (∥ b)", "relative_intensity": 11, "raman_active": false, "kinetic_energy": "O 76%, Si 23%", "motion": "stretches Si–O"}, {"frequency_cm-1": 863, "symmetry": "Ag", "relative_intensity": null, "raman_active": true, "kinetic_energy": "O 74%, Si 26%", "motion": "stretches Si–O"}, {"frequency_cm-1": 871, "symmetry": "Bg", "relative_intensity": null, "raman_active": true, "kinetic_energy": "O 79%, Si 20%", "motion": "stretches Si–O"}, {"frequency_cm-1": 871, "symmetry": "Bu (⊥ b)", "relative_intensity": 98, "raman_active": false, "kinetic_energy": "O 65%, Si 35%", "motion": "stretches Si–O"}, {"frequency_cm-1": 903, "symmetry": "Bg", "relative_intensity": null, "raman_active": true, "kinetic_energy": "O 75%, Si 24%", "motion": "stretches Si–O"}, {"frequency_cm-1": 909, "symmetry": "Bu (⊥ b)", "relative_intensity": 14, "raman_active": false, "kinetic_energy": "O 79%, Si 21%", "motion": "stretches Si–O"}, {"frequency_cm-1": 963, "symmetry": "Ag", "relative_intensity": null, "raman_active": true, "kinetic_energy": "O 67%, Si 33%", "motion": "stretches Si–O"}, {"frequency_cm-1": 969, "symmetry": "Bu (⊥ b)", "relative_intensity": 25, "raman_active": false, "kinetic_energy": "O 70%, Si 30%", "motion": "stretches Si–O"}, {"frequency_cm-1": 981, "symmetry": "Au (∥ b)", "relative_intensity": 10, "raman_active": false, "kinetic_energy": "O 74%, Si 26%", "motion": "stretches Si–O"}, {"frequency_cm-1": 983, "symmetry": "Bg", "relative_intensity": null, "raman_active": true, "kinetic_energy": "O 72%, Si 27%", "motion": "stretches Si–O"}, {"frequency_cm-1": 992, "symmetry": "Ag", "relative_intensity": null, "raman_active": true, "kinetic_energy": "O 75%, Si 25%", "motion": "stretches Si–O"}, {"frequency_cm-1": 993, "symmetry": "Bu (⊥ b)", "relative_intensity": 100, "raman_active": false, "kinetic_energy": "O 73%, Si 27%", "motion": "stretches Si–O"}, {"frequency_cm-1": 1000, "symmetry": "Bg", "relative_intensity": null, "raman_active": true, "kinetic_energy": "O 71%, Si 29%", "motion": "stretches Si–O"}, {"frequency_cm-1": 1002, "symmetry": "Au (∥ b)", "relative_intensity": 19, "raman_active": false, "kinetic_energy": "O 71%, Si 29%", "motion": "stretches Si–O"}, {"frequency_cm-1": 1035, "symmetry": "Ag", "relative_intensity": null, "raman_active": true, "kinetic_energy": "O 77%, Si 22%", "motion": "stretches Si–O"}, {"frequency_cm-1": 1054, "symmetry": "Au (∥ b)", "relative_intensity": 17, "raman_active": false, "kinetic_energy": "O 76%, Si 24%", "motion": "stretches Si–O"}, {"frequency_cm-1": 1057, "symmetry": "Bg", "relative_intensity": null, "raman_active": true, "kinetic_energy": "O 76%, Si 24%", "motion": "stretches Si–O"}, {"frequency_cm-1": 1057, "symmetry": "Ag", "relative_intensity": null, "raman_active": true, "kinetic_energy": "O 76%, Si 23%", "motion": "stretches Si–O"}, {"frequency_cm-1": 1065, "symmetry": "Bu (⊥ b)", "relative_intensity": 5, "raman_active": false, "kinetic_energy": "O 85%, Si 15%", "motion": "stretches Si–O"}, {"frequency_cm-1": 1068, "symmetry": "Au (∥ b)", "relative_intensity": 68, "raman_active": false, "kinetic_energy": "O 80%, Si 20%", "motion": "stretches Si–O"}, {"frequency_cm-1": 1084, "symmetry": "Bu (⊥ b)", "relative_intensity": 15, "raman_active": false, "kinetic_energy": "O 65%, Si 35%", "motion": "stretches Si–O"}, {"frequency_cm-1": 1091, "symmetry": "Bg", "relative_intensity": null, "raman_active": true, "kinetic_energy": "O 71%, Si 29%", "motion": "stretches Si–O"}, {"frequency_cm-1": 1123, "symmetry": "Ag", "relative_intensity": null, "raman_active": true, "kinetic_energy": "O 67%, Si 33%", "motion": "stretches Si–O"}, {"frequency_cm-1": 1162, "symmetry": "Au (∥ b)", "relative_intensity": 5, "raman_active": false, "kinetic_energy": "O 61%, Si 39%", "motion": "stretches Si–O"}]}, "structure": {"cell": {"a": 5.272, "b": 8.629, "c": 9.236, "beta": 104.62}, "sites": [["Na", "2e", 0, 0.052, 0.25], ["Na", "2f", 0.5, 0.4571, 0.25], ["Mg", "2e", 0, 0.6553, 0.25], ["Si", "2f", 0.5, 0.8469, 0.25], ["Si", "4g", 0.1989, 0.3351, 0.4628], ["Si", "4g", 0.3182, 0.1515, 0.0448], ["O", "4g", 0.0854, 0.2472, 0.0924], ["O", "4g", 0.1929, 0.4942, 0.9018], ["O", "4g", 0.2606, 0.1558, 0.8621], ["O", "4g", 0.3004, 0.307, 0.6439], ["O", "4g", 0.3168, 0.0151, 0.6243], ["O", "4g", 0.3994, 0.2336, 0.3872]], "relaxed_in": "r²SCAN", "starting_structure": "a measured one from the Crystallography Open Database"}, "ground_state": {"method": "r²SCAN", "program": "dft", "energy_above_hull_meV_per_atom": 13, "magnetic_order": "none"}, "notes_on_the_results": {"notes": ["The second strongest line, at 871 cm⁻¹, is 98% as strong as the strongest, so a small error could make them change places.", "The Born charges, as means over directions and each element's atoms, are 1.09 for Na, 2.14 for Mg, 3.43 for Si and −1.79 for O. A line's dipole needn't follow from the mean Born charges, since their principal values run from 2.87 to 4.43 for Si and from −2.94 to −1.20 for O."]}, "run_times": {"this_property": ["r²SCAN DFPT Γ-point phonons, permittivity and Born charges with their ground state (40 atoms, 24 k-points, further k-points of its own for the field's response): 1.7 min on 16 vCPUs (AMD EPYC)."]}}